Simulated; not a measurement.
{"formula": "Cs3RuOF5", "space_group": "I4mm", "property": "effective masses", "method": {"name": "r²SCAN without spin–orbit coupling or phonons, as the bare bands' conductivity masses, averaged over each edge's carriers at 300 K", "program": "The DFT code and BoltzTraP2 26.3.1"}, "notes": ["A carrier's mass is the harmonic mean over directions.", "The distance to the next band is the least at one k-point, among the states within 0.1 eV of the edge.", "The masses are averaged over magnetic domains.", "The moments are held in their order, which a real crystal may have lost at 300 K. Another order, even of nearly the same energy, can halve or double a heavy mass.", "Values are capped at 50 mₑ. A heavier mass is only rough, and the interpolation's noise can make it far too light.", "The remaining notes are on the crystal's structure and ground state.", "r²SCAN can choose the wrong magnetic order, or give one to a crystal that really has none."], "caution": "Some of these results are doubtful; see the notes after them.", "structure": {"cell": {"a": 6.755, "c": 9.461}, "sites": [["Cs", "2a", 0, 0, 0], ["Cs", "4b", 0, 0.5, 0.2482], ["Ru", "2a", 0, 0, 0.4879], ["O", "2a", 0, 0, 0.3006], ["F", "2a", 0, 0, 0.7042], ["F", "8c", 0.2089, 0.2089, 0.4999]], "relaxed_in": "r²SCAN", "starting_structure": "a calculated one from the Open Quantum Materials Database"}, "values": {"electron_mass_mₑ": 11, "electron_masses_by_direction_mₑ": {"in the ab plane": 19, "along c": 6.0}, "electron_density_of_states_mass_mₑ": 9.0, "effective_density_of_conduction_states_at_300_K_per_cm3": 6.8e+20, "distance_to_the_next_conduction_band_of_its_spin_eV": 0.0, "hole_mass_mₑ": "over 50", "hole_masses_by_direction_mₑ": {"in the ab plane": "over 50", "along c": "over 50"}, "hole_density_of_states_mass_mₑ": 25, "effective_density_of_valence_states_at_300_K_per_cm3": 3.2e+21, "distance_to_the_next_valence_band_of_its_spin_eV": 0.38}, "ground_state": {"method": "r²SCAN", "program": "dft", "energy_above_hull_meV_per_atom": 22, "magnetic_order": "antiferromagnetic"}, "notes_on_the_results": {"notes": ["Holes: 240 mₑ in the ab plane and 340 along c, with a harmonic mean of 270. Their density-of-states mass, with all bands and valleys, is 25.1 mₑ. At the edge's own wavevector, the next band of its spin lies 0.45 eV lower. Among the states within 0.1 eV of the edge, that vertical distance falls to about 0.38 eV.", "The gap of these bands, 1.55 eV, is well under HSE06's, 3.28, so their edges may be other states than the real ones, or have other shapes.", "The magnetic cell is twice as large as the crystal's primitive cell. That folds the bands, so the next band can be the same one, brought from another wavevector.", "The remaining notes are on the crystal's structure and ground state.", "Without a U, the gap in r²SCAN of a compound with moments on an open d shell can be several times too narrow.", "The ground state leaves out spin–orbit coupling, which is strong on Ru, and can change or remove the moments, and with them the order and any gap."], "on_the_method": {"known_error": "We have no test on magnets or on bands as narrow as its electrons' and holes', whose masses depend strongly on the functional, and whose real carriers often hop as small polarons."}}, "run_times": {"this_property": ["r²SCAN single point with band energies, 5 runs (20 atoms, 96 k-points, spin-polarised): from 33 s (bands at 26 k-points) to 5.2 min (bands at 320 k-points) on 16 vCPUs (Intel Xeon), summing to 14 min.", "BoltzTraP2, band interpolation and Boltzmann transport (20 atoms, 10 bands, 103 irreducible k-points): 4 s on 4 vCPUs (AMD EPYC).", "Together these used 3.7 vCPU-hours."]}}